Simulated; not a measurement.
{"formula": "C14H18Cl2N6O6", "space_group": "P-1", "property": "orbital make-up of the electronic states", "method": {"name": "r²SCAN+rVV10, with Löwdin's projections of the states", "program": "our DFT code", "known_error": "In our tests on 61 crystals, our DFT code and VASP agreed within 0.05 eV on a centre and 1 point on a share nine times in ten, but another choice of orbitals often changes a share by 10 to 60% of itself, and typically moves a centre by 0.1 eV, or by 0.3 for an early metal's d and 0.7 for a metal's p."}, "notes": ["Our DFT code projects the states on free atoms' orbitals, made orthogonal by Löwdin's method, and our own script averages over energy, so counts and shares are approximate.", "A shell's centre is the mean energy of the middle 80% of its filled states, over all its element's atoms, and its marks are the means around their 10% and 90% points. Its count includes its share of the bonds, so a formally empty shell has one too.", "Energies are from the valence-band top, and states are counted down to −12 eV. A shell may have gaps between its marks, so its centre is a mean and needn't be a level. Weight in a distant band can pull a mark far out, and the centre too.", "The shares of the highest filled and the lowest empty state are means over any states that are degenerate with them. Those within 0.3 eV can differ, since a flatter band nearby can outweigh that state.", "The rest of the states lies in shells that aren't named, such as most elements' outer s, or in no orbital, as between the atoms.", "The remaining notes are on the crystal's structure and ground state.", "In a crystal of molecules, the gap in r²SCAN+rVV10 was typically 35 to 45% narrower than by G₀W₀ in our tests."], "caution": "Some of these results are doubtful; see the notes after them.", "structure": {"cell": {"a": 4.949, "b": 8.434, "c": 10.684, "alpha": 81.01, "beta": 88.53, "gamma": 87.71}, "sites": [["C", "2i", 0.0005, 0.3084, 0.1585], ["C", "2i", 0.0856, 0.0122, 0.5553], ["C", "2i", 0.1025, 0.4579, 0.3085], ["C", "2i", 0.2143, 0.5913, 0.8829], ["C", "2i", 0.2511, 0.4585, 0.8186], ["C", "2i", 0.2972, 0.8804, 0.5872], ["C", "2i", 0.4853, 0.2136, 0.7974], ["H", "2i", 0.0397, 0.9823, 0.3594], ["H", "2i", 0.185, 0.1273, 0.5378], ["H", "2i", 0.2145, 0.5751, 0.449], ["H", "2i", 0.3406, 0.6108, 0.9595], ["H", "2i", 0.31, 0.1396, 0.8198], ["H", "2i", 0.3336, 0.8484, 0.1618], ["H", "2i", 0.4072, 0.3978, 0.4332], ["H", "2i", 0.4035, 0.1881, 0.3], ["H", "2i", 0.4906, 0.7553, 0.3049], ["O", "2i", 0.3158, 0.7602, 0.5357], ["O", "2i", 0.4553, 0.3562, 0.8558], ["O", "2i", 0.4615, 0.9067, 0.6761], ["N", "2i", 0.0961, 0.4318, 0.726], ["N", "2i", 0.1607, 0.3261, 0.2528], ["N", "2i", 0.2535, 0.4781, 0.4058], ["Cl", "2i", 0.075, 0.1424, 0.0843]], "relaxed_in": "r²SCAN+rVV10", "starting_structure": "a measured one from the Crystallography Open Database"}, "values": {"filled_shells": {"C 2p": {"electrons_per_atom": 2.4, "centre_eV": -5.8, "lower_mark_eV": -9.3, "upper_mark_eV": -2.3}, "H 1s": {"electrons_per_atom": 0.6, "centre_eV": -6.15, "lower_mark_eV": -10.0, "upper_mark_eV": -3.2}, "O 2p": {"electrons_per_atom": 4.4, "centre_eV": -4.56, "lower_mark_eV": -8.7, "upper_mark_eV": -1.6}, "N 2p": {"electrons_per_atom": 3.9, "centre_eV": -4.69, "lower_mark_eV": -10.4, "upper_mark_eV": -0.9}, "Cl 3p": {"electrons_per_atom": 5.1, "centre_eV": -3.57, "lower_mark_eV": -7.0, "upper_mark_eV": -2.1}}, "shares_within_0.3_eV_of_the_valence_band_top_percent": {"N 2p": 49, "C 2p": 42, "O 2p": 5, "Cl 3p": 2, "H 1s": 1, "the rest": 1}, "shares_within_0.3_eV_of_the_conduction_band_bottom_percent": {"C 2p": 56, "N 2p": 26, "O 2p": 6, "Cl 3p": 3, "H 1s": 1, "the rest": 7}, "shares_of_the_highest_filled_state_percent": {"N 2p": 53, "C 2p": 39, "O 2p": 4, "Cl 3p": 2, "the rest": 1}, "shares_of_the_lowest_empty_state_percent": {"C 2p": 56, "N 2p": 26, "O 2p": 6, "Cl 3p": 4, "H 1s": 1, "the rest": 7}}, "ground_state": {"method": "r²SCAN+rVV10", "program": "our DFT code", "energy_above_hull_meV_per_atom": 219, "magnetic_order": "none"}, "notes_on_the_results": {"notes": ["What a shell has below the lowest energy that is counted, as in the 2s bands of N, O and F, is left out, so its count can be short. That limit may run through a band here, so the marks and centres of N 2p may depend on it."]}, "run_times": {"this_property": ["Our DFT code, r²SCAN+rVV10 single point with density of states (46 atoms, 45 k-points, 462-point k-mesh for the density of states): 76 s on 16 vCPUs (AMD EPYC)."]}}